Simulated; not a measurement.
{"formula": "Tl4O3", "space_group": "P2_1/m", "property": "Seebeck coefficient against doping and temperature", "of": {"carriers": "holes"}, "method": {"name": "Boltzmann equation at a constant relaxation time, on r²SCAN's bands with spin–orbit coupling and without rVV10", "program": "The DFT code and BoltzTraP2 26.3.1", "known_error": "In our tests on 18 doped crystals with gaps under 1 eV in r²SCAN, it missed 76 measured coefficients by 24 μV/K in the median, and nine in ten by under 100. Our checks add no k-points between the lines that a note describes, so a value can occasionally be off by several times what they show, above all where many bands cross near an edge, as in a supercell."}, "notes": ["Each mass is that of one parabolic band with as many holes and the same conductivity or Seebeck coefficient. Those are of the holes alone, and count the undoped crystal's own among them.", "The values without an axis are for grains of all orientations side by side. In so low a symmetry the axes are the conductivity's principal ones, which are found anew at each doping and temperature.", "While one sign of carrier conducts, the coefficient depends on how the relaxation time changes with energy, and not on its length. The second set of values has scattering in proportion to the density of states, which in doped crystals missed measurements by more, nearly always falling short, and sometimes had the wrong sign.", "Doping only moves the Fermi level in the static crystal's bands, which is crude at 10²¹ per cm³. Phonon drag and polarons are left out, and whether the crystal can be so doped or so heated isn't calculated."], "caution": "Some of these results are doubtful; see the notes after them.", "values": {"net_doping_per_cm3": [1e+18, 1e+19, 1e+20, 1e+21], "seebeck_coefficient_microvolt_per_K": {"300 K": [510, 314, 141, 68], "600 K": [632, 436, 250, 117], "900 K": [213, 503, 320, 152]}, "seebeck_coefficient_with_scattering_by_density_of_states_microvolt_per_K": {"300 K": [450, 255, 81, -12], "600 K": [541, 346, 156, 17], "900 K": [-322, 368, 219, 57]}, "seebeck_coefficient_by_axis_microvolt_per_K": {"best conducting": {"300 K": [507, 311, 137, 67], "600 K": [618, 422, 235, 121], "900 K": [178, 494, 313, 160]}, "second": {"300 K": [512, 317, 144, 76], "600 K": [641, 445, 259, 127], "900 K": [271, 514, 329, 160]}, "third": {"300 K": [512, 316, 144, 61], "600 K": [642, 446, 259, 98], "900 K": [196, 502, 317, 134]}}, "conductivity_over_relaxation_time_1e18_per_ohm_m_s": {"300 K": [0.036, 0.36, 3.3, 20], "600 K": [0.027, 0.27, 2.5, 18], "900 K": [0.035, 0.2, 1.9, 15]}, "conductivity_over_relaxation_time_by_axis_1e18_per_ohm_m_s": {"best conducting": {"300 K": [0.045, 0.45, 4.0, 22], "600 K": [0.032, 0.31, 2.9, 20], "900 K": [0.04, 0.22, 2.1, 17]}, "second": {"300 K": [0.033, 0.33, 3.0, 20], "600 K": [0.026, 0.26, 2.4, 19], "900 K": [0.033, 0.2, 1.9, 16]}, "third": {"300 K": [0.03, 0.3, 2.7, 18], "600 K": [0.023, 0.23, 2.2, 15], "900 K": [0.032, 0.18, 1.7, 13]}}, "undoped_seebeck_coefficient_microvolt_per_K": {"600 K": -442, "900 K": -351}, "undoped_seebeck_coefficient_with_scattering_by_density_of_states_microvolt_per_K": {"600 K": -716, "900 K": -502}, "undoped_seebeck_coefficient_by_axis_microvolt_per_K": {"best conducting": {"600 K": -503, "900 K": -372}, "second": {"600 K": -423, "900 K": -350}, "third": {"600 K": -369, "900 K": -322}}, "undoped_conductivity_over_relaxation_time_1e18_per_ohm_m_s": {"600 K": 0.0012, "900 K": 0.042}, "undoped_conductivity_over_relaxation_time_by_axis_1e18_per_ohm_m_s": {"best conducting": {"600 K": 0.0015, "900 K": 0.05}, "second": {"600 K": 0.0011, "900 K": 0.038}, "third": {"600 K": 0.001, "900 K": 0.036}}, "undoped_carriers_of_each_sign_per_cm3": {"600 K": 1e+16, "900 K": 4.1e+17}, "fermi_level_below_the_valence_band_top_eV": {"300 K": [-0.09, -0.03, 0.05, 0.2], "600 K": [-0.25, -0.13, 0.0, 0.17], "900 K": [-0.43, -0.26, -0.08, 0.13]}, "conductivity_mass_in_electron_masses": {"300 K": [0.78, 0.79, 0.86, 1.4], "600 K": [1.0, 1.1, 1.1, 1.6], "900 K": [1.4, 1.4, 1.5, 1.9]}, "seebeck_mass_in_electron_masses": {"300 K": [1.1, 1.1, 1.2, 2.3], "600 K": [1.5, 1.5, 1.6, 2.2], "900 K": [1.8, 1.8, 1.8, 2.1]}, "highest_power_factor_over_relaxation_time_1e10_W_per_m_K2_s": {"300 K": 9.4, "600 K": 24, "900 K": 35}, "doping_at_that_power_factor_per_cm3": {"300 K": 1e+21, "600 K": 9e+20, "900 K": 9e+20}, "seebeck_coefficient_at_that_power_factor_microvolt_per_K": {"300 K": 68, "600 K": 122, "900 K": 160}, "with_a_coefficient_of_at_least_100_microvolt_per_K": {"highest_power_factor_over_relaxation_time_1e10_W_per_m_K2_s": {"300 K": 6.6}, "doping_at_that_power_factor_per_cm3": {"300 K": 2e+20}, "seebeck_coefficient_at_that_power_factor_microvolt_per_K": {"300 K": 100}}, "gap_of_these_bands_eV": 0.88}, "structure": {"cell": {"a": 7.572, "b": 3.473, "c": 10.874, "beta": 109.25}, "sites": [["Tl", "2e", 0.075, 0.25, 0.3912], ["Tl", "2e", 0.2763, 0.25, 0.8671], ["Tl", "2e", 0.5663, 0.25, 0.3668], ["Tl", "2e", 0.8044, 0.25, 0.8552], ["O", "2e", 0.1354, 0.25, 0.6111], ["O", "2e", 0.7213, 0.25, 0.5984], ["O", "2e", 0.9767, 0.25, 0.174]], "relaxed_in": "r²SCAN+rVV10", "starting_structure": "a calculated one from the Materials Project"}, "ground_state": {"method": "r²SCAN+rVV10", "program": "dft", "energy_above_hull_meV_per_atom": 0, "magnetic_order": "none"}, "notes_on_the_results": {"notes": ["The undoped crystal's own electrons and holes change the coefficient by 10 μV/K or more up to 10¹⁸ per cm³ at 900 K, and the second set's often at heavier doping and lower temperature too. Those values hang on the gap, and on giving electrons and holes the same relaxation time. r²SCAN usually makes a gap too narrow. HSE06 gives these bands a gap of 1.19 eV.", "The bands have a gap of 0.88 eV, against a gap of 0.95 eV without spin–orbit coupling.", "Within 0.3 eV of their top, the valence bands have maxima at a point near k = (0.5, 0.19, −0.5) (2 valleys), at a point near k = (0.52, 0.46, −0.31) (2 valleys, 0.18 eV lower) and at a point near k = (0.5, 0.2, 0) (2 valleys, 0.29 eV lower). Here k is in the reciprocal axes of the conventional cell. Valleys with a barrier of under 15 meV between them count as one. Where two bands cross, the interpolation can make the crossing look like a valley.", "The sums count the calculated bands' states within 1.2 eV of the band edges, with BoltzTraP2's limit on the Fermi function's argument (fd._FD_XMAX) set to 60. For the second set, our script finds the mean squared velocity at each energy in bins of 0.005 meV, on up to eight randomly shifted k-meshes.", "BoltzTraP2 interpolated the bands from 933 k-points that symmetry leaves distinct, and misses further points near the edges by about 1 meV. The crystal's lattice planes lie up to 10.3 Å apart, so each k-point near a band edge was put on a line of 12 across the zone, at right angles to those planes. As a check, the sums were repeated with lines of half as many, and with a Fourier series that is smoother from one line to the next, each time with other random shifts. That changes the given tables of Seebeck coefficients and conductivities by 2% or less, with a coefficient's size taken as at least 86 μV/K and at most 500.", "The undoped values hang on the gap, and the coefficient above all on the assumption that electrons and holes have the same relaxation time. At 600 K they hold only for a perfect crystal, since a real one's defects can outnumber so few carriers. At 300 K so few carriers cross the gap that they aren't given.", "The highest power factor is sought among the dopings of 10¹⁷ to 10²¹ per cm³ that give the coefficient the carriers' own sign, and leave the Fermi level within 0.5 eV of the gap. At 300 K it is still rising at one of those limits. At 300 K its coefficient is under 100 μV/K in size, so the carriers' own conduction of heat would leave a poor thermoelectric.", "The remaining notes are on the crystal's structure and ground state.", "At its size, the gap in r²SCAN+rVV10 is typically 20 to 40% too narrow, by our tests, and can be under half the real one."]}, "run_times": {"this_property": ["r²SCAN single point, 2 runs (14 atoms): 7 s (36 k-points) and 27 s (144 k-points) on 4 vCPUs (Intel Xeon).", "r²SCAN single point with band energies, 2 runs (14 atoms, 36 k-points): 7 s (bands at 58 k-points) and 10 s (bands at 85 k-points) on 16 vCPUs (AMD EPYC).", "r²SCAN single point with band energies (14 atoms, 36 k-points, bands at 49 k-points): 15 s on 4 vCPUs (AMD EPYC).", "r²SCAN+SOC single point with band energies, 3 runs (14 atoms, 36 k-points): from 19 s (bands at 46 k-points) to 70 s (bands at 196 k-points) on 16 vCPUs (AMD EPYC), summing to 2.1 min.", "r²SCAN+SOC single point with band energies, 3 runs (14 atoms, 36 k-points, bands at 198 k-points): 1.7 to 1.9 min each on 16 vCPUs (Intel Xeon), summing to 5.3 min.", "BoltzTraP2, band interpolation and Boltzmann transport, 3 runs (14 atoms, 8 bands): from 14 s (933 irreducible k-points) to 16 s (699 irreducible k-points) on 4 vCPUs, summing to 46 s.", "BoltzTraP2, band interpolation and search for valleys (14 atoms, 8 bands, 345 irreducible k-points): 3 s on 4 vCPUs (Intel Xeon).", "Together these used 2.2 vCPU-hours."]}}